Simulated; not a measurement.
{"material": "amorphous Cu₆₄La₂₃Al₁₃", "nominal_atomic_percent": {"Al": 13.0, "Cu": 64.0, "La": 23.0}, "how_its_cells_were_made": "The learned potential PET-MAD-S 1.6 cooled 6 melts of about 100 atoms (starting temperature 1600 to 2000 K) at 18 to 22 K/ps, with its pressure corrected to DFT's, to 45% of their starting temperature, and then to 300 K in a few ps. VASP, in r²SCAN at one k-point, without spin, then relaxed each glass's atoms and volume at 0 K. So fast a quench leaves more disorder than a real glass has, and the composition may really crystallise or unmix.", "cell": "Number 5 of 6. One cell's values scatter about the glass's.", "atoms_in_the_cell": {"Al": 13, "Cu": 64, "La": 23}, "structure": {"method": "A learned potential's quench, relaxed in r²SCAN by VASP.", "cubic_cell_side_angstrom": 12.237, "positions_angstrom": {"Al": [[0.3, 1.91, 3.29], [5.21, 5.96, 8.82], [3.02, 11.58, 11.94], [11.0, 4.89, 7.79], [8.57, 5.17, 11.92], [3.43, 8.92, 0.05], [2.93, 12.18, 6.05], [2.59, 5.64, 2.31], [5.95, 9.43, 7.23], [6.37, 6.86, 11.28], [5.45, 11.51, 5.51], [11.61, 7.43, 8.7], [3.54, 5.52, 4.99]], "Cu": [[2.11, 10.23, 4.31], [0.07, 3.79, 9.89], [11.62, 8.25, 0.82], [6.6, 8.46, 5.04], [2.38, 7.63, 6.29], [1.77, 7.92, 1.71], [9.44, 11.53, 7.43], [10.11, 6.41, 1.19], [4.9, 4.98, 2.55], [10.53, 5.58, 10.13], [1.52, 7.31, 4.13], [8.13, 1.73, 3.48], [4.54, 0.38, 10.15], [2.1, 10.27, 1.69], [6.21, 8.8, 0.73], [9.36, 8.82, 1.77], [3.29, 3.26, 1.42], [5.3, 4.67, 6.75], [6.95, 3.61, 1.88], [11.57, 4.66, 0.01], [10.42, 11.03, 1.07], [6.63, 7.81, 8.99], [7.96, 2.75, 11.94], [8.93, 0.8, 1.18], [11.45, 12.16, 8.71], [10.1, 9.22, 6.47], [8.91, 8.7, 4.32], [2.54, 3.4, 3.69], [0.04, 6.2, 2.18], [4.4, 6.77, 0.73], [5.98, 5.9, 4.71], [8.09, 10.53, 0.38], [4.71, 10.6, 1.36], [4.01, 7.34, 10.45], [3.06, 10.06, 9.96], [3.98, 8.44, 8.28], [11.64, 7.25, 6.14], [6.72, 1.46, 10.07], [10.07, 11.2, 5.03], [7.86, 10.4, 5.95], [1.78, 8.13, 9.07], [4.22, 11.19, 8.02], [9.7, 4.66, 5.63], [1.8, 3.65, 11.6], [6.87, 11.72, 7.96], [8.19, 9.59, 8.36], [7.55, 0.66, 5.73], [3.23, 1.73, 11.76], [0.32, 11.8, 2.16], [10.73, 2.29, 8.83], [1.43, 1.78, 5.54], [10.16, 6.46, 3.87], [7.86, 4.39, 4.11], [0.89, 3.86, 1.77], [0.32, 12.0, 4.68], [10.08, 3.25, 10.98], [7.64, 3.21, 6.19], [2.98, 3.39, 6.19], [3.72, 9.7, 6.09], [10.45, 0.44, 3.07], [0.51, 3.05, 7.46], [10.55, 9.8, 8.84], [8.29, 1.47, 7.98], [4.92, 7.2, 6.47]], "La": [[5.94, 0.98, 0.7], [5.41, 2.67, 4.35], [0.07, 1.44, 0.02], [4.24, 8.36, 3.46], [2.21, 5.35, 8.14], [5.03, 4.06, 11.55], [9.24, 0.15, 10.45], [0.3, 10.15, 11.16], [5.98, 10.18, 10.48], [0.35, 4.79, 4.83], [9.92, 3.58, 2.19], [1.89, 0.93, 9.09], [1.33, 6.47, 11.48], [7.93, 4.19, 8.97], [9.25, 8.14, 11.0], [11.66, 9.22, 3.48], [7.55, 10.99, 3.05], [3.09, 0.46, 2.87], [8.39, 6.88, 6.71], [7.38, 6.72, 2.29], [0.73, 10.01, 7.07], [10.41, 1.75, 5.92], [5.15, 1.89, 7.7]]}}, "density": {"method": "The volume that VASP's r²SCAN gave after the learned potential's quench.", "known_error": "Against 31 measured amorphous metals it was 3% high on average, and its root-mean-square error in a change was 9%.", "g_per_cm3": 6.9}, "resistivity": {"method": "Calculated by the Kubo–Greenwood formula, in r²SCAN without spin, by our plane-wave PAW DFT code, at 500 eV on a shifted 3×3×3 mesh. The formula's delta function is broadened to a half-width of 0.1 eV at 1/e of its height. The conductivity is averaged over the axes. The structure is VASP's relaxed one, with no thermal motion, so the temperature enters only by the Fermi function. Spin–orbit coupling, localisation beyond the cell, and a real sample's impurities, voids and surfaces are left out.", "known_error": "It narrowly missed our bar on 93 measured amorphous metals with under 40% of Mn, Fe and Co. It was about 10% low on average, and the root-mean-square error of the logarithm was 26% (32% among films), against 53% for one constant. By a split made afterwards, the 71 that are based on transition metals give 21% against 28%, with 83% of clearly different pairs in the right order, where our bar is 85%. All ten that measure over 300 µΩ cm came out at 0.4 to 0.7 of that. Only one of the 93 held nitrogen, and none was a boride or phosphide of an early transition metal.", "at_300_k_microohm_cm": 142.0, "at_other_broadenings_microohm_cm": {"0.05 eV": 146.0, "0.2 eV": 141.0, "0.4 eV": 143.0}, "notes_on_the_results": {"cautions": ["Among the checked alloys that were calculated at 100 to 200 µΩ cm, one constant did as well as this method (22%), so a small difference from another such alloy may not be real."]}}, "density_of_states": {"method": "Our sums over the same levels, in r²SCAN without spin, by our plane-wave PAW DFT code, each broadened by exp(−x²/s²) with s = 0.15 eV, and counting both spins.", "known_error": "It wasn't checked against measurements. A measured Sommerfeld coefficient is larger than the bare one, by the electrons' coupling to vibrations and spins.", "at_the_fermi_level_per_ev_and_atom": 0.53}, "run_times": ["r²SCAN ground state and Kubo–Greenwood sums in our DFT code (100 atoms): 414 s on 16 vCPUs (AMD EPYC)."]}